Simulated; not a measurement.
{"formula": "Sr3YbRhO6", "space_group": "R-3c", "property": "magnetic ordering temperature, exchange couplings and magnons", "method": {"name": "r²SCAN fit to collinear orders' energies, with a classical Monte Carlo", "program": "The DFT code and UppASD 6.0.2", "known_error": "Our tests had too few crystals with such spins to give its error."}, "notes": ["The couplings are from the energies of collinear orders, with the relaxed crystal held. 11 runs were made, in cells of up to 44 atoms. The k-meshes have 27 to 54 points.", "The Curie–Weiss temperature is much rougher than an ordering temperature, and can have the wrong sign where couplings compete.", "With the same couplings, quantum spins S would have mean-field and Curie–Weiss temperatures (S + 1)/S times as large as these classical ones.", "The remaining notes are on the crystal's structure and ground state.", "r²SCAN binds trivalent Yb too weakly, by about 0.6 eV for each Yb atom beyond its usual error, and divalent YbCl₂ by 0.4, in our tests against measurement. It also puts Yb's filled 4f levels too high, which narrows the gap of a compound of divalent Yb or closes it.", "Beside the open 4f shell of trivalent Ce, Eu or Yb, the gap in r²SCAN usually opens at the 4f levels, and was 4 to 8 times too narrow in our tests on five oxides.", "r²SCAN can choose the wrong magnetic order, or give one to a crystal that really has none."], "structure": {"cell": {"a": 9.757, "c": 11.245}, "sites": [["Sr", "18e", 0.3692, 0, 0.25], ["Yb", "6a", 0, 0, 0.25], ["Rh", "6b", 0, 0, 0], ["O", "36f", 0.0228, 0.1781, 0.387]], "relaxed_in": "r²SCAN", "starting_structure": "a calculated one from the Materials Project"}, "values": {"neel_temperature_K": null}, "ground_state": {"method": "r²SCAN", "program": "dft", "energy_above_hull_meV_per_atom": 0, "magnetic_order": "antiferromagnetic"}, "notes_on_the_results": {"notes": ["Because of the f moments of Yb, none of the figures below is given as a value.", "They are fitted to E = −Σ J e·e over pairs of unit vectors, so a positive J favours parallel spins. There are 4 couplings, out to 9.4 Å, which take in those of longer bonds. Of the couplings, 1 is too small to tell from none, and taken as none. The fit misses the energies by 0.03 meV per spin, where those energies span 5.4 meV per spin. The spins are Yb 1.0 μB, by the orders' net moments. Spin–orbit coupling is left out, and the functional describes the f moments of Yb badly, so what follows may be far from the truth.", "The chief couplings in meV, each with the first atom's number of such neighbours and how their spins lie: Yb–Yb −2.63 (2 at 5.62 Å, opposed), −0.02 (6 at 5.94 Å, opposed), −0.02 (6 at 6.77 Å, parallel).", "All of one atom's couplings add up to: Yb +5.27 meV. In such a sum each counts as positive where it favours this order. In the model, parallel spins lie 5.4 meV per spin above this order, with the structure held.", "In the model this order is stable against every small turn, so no spiral, canting or other order lies lower.", "In a classical Monte Carlo (UppASD) it orders at 1.4 K, against 20 K in mean field. Its couplings of over a twentieth of the strongest join the spins only into chains. The Monte Carlo's figure then rests on what little holds the order together, and on the shape of the sample that was simulated, so it isn't given as a value. Whether and where the real crystal orders would also depend on quantum fluctuations and on the anisotropy, which is left out. The Curie–Weiss temperature is −21 K.", "Magnons, by UppASD's linear spin-wave theory without anisotropy: their band is 11 meV wide, and long waves travel at 9.0 km/s in the fastest direction and 0.26 in the slowest."]}, "run_times": {"this_property": ["r²SCAN single point, 2 runs (22 atoms, 54 k-points, spin-polarised): 76 s to 2.2 min each on 4 vCPUs (AMD EPYC).", "r²SCAN single point, 9 runs (44 atoms, spin-polarised): from 56 s (3×3×3 k-mesh) to 26 min (30 k-points) on 16 vCPUs (AMD EPYC), summing to 41 min.", "UppASD, classical Heisenberg Monte Carlo temperature scan with the model's ground state and spin waves (2 spins and 14 couplings per cell, supercells of some thousands of spins): 16 s on 16 vCPUs (Intel Xeon).", "Together these used 11 vCPU-hours."]}}